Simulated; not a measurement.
{"formula": "Ni2Rh4Pt3", "space_group": "C2/m", "property": "band gap", "method": {"name": "HSE06, without phonons or spin–orbit coupling", "program": "dft", "known_error": "In our tests HSE06 closed several narrow gaps, of up to 0.3 eV, and an optical one of 0.75 eV. A zero can also be false where the real crystal has a lower symmetry."}, "notes": ["The remaining notes are on the crystal's structure and ground state.", "The magnetic orders were compared without spin–orbit coupling, which is strong on Rh, and can change which is lowest.", "r²SCAN can give a metal moments that are too large, or that the real one lacks, and can choose the wrong order."], "values": {"band_gap_eV": 0.0}, "structure": {"cell": {"a": 11.44, "b": 3.797, "c": 6.007, "beta": 108.46}, "sites": [["Ni", "4i", 0.3305, 0, 0.9993], ["Rh", "4i", 0.2213, 0, 0.3302], ["Rh", "4i", 0.4424, 0, 0.6682], ["Pt", "2a", 0, 0, 0], ["Pt", "4i", 0.1154, 0, 0.6751]], "relaxed_in": "r²SCAN", "starting_structure": "a calculated one from the Alexandria database"}, "ground_state": {"method": "r²SCAN", "program": "dft", "energy_above_hull_meV_per_atom": 38, "band_gap_eV": 0.0, "band_gap_with_spin_orbit_eV": 0.0, "magnetic_order": "ferromagnetic"}, "notes_on_the_results": {"notes": ["Neither spin has a gap at the Fermi level in HSE06."]}, "run_times": {"this_property": ["HSE06 single point with band energies (9 atoms, 135 k-points, bands at 14 k-points, spin-polarised): 75 s on 16 vCPUs (AMD EPYC).", "HSE06 single point (9 atoms, 135 k-points, spin-polarised): 2.4 min on 16 vCPUs (Intel Xeon).", "Together these used 59 vCPU-minutes."]}}